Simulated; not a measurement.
{"series": "Sb in place of the Si on the dangling bonds in a stack of SiO₂ on strained Si₀.₇₅Ge₀.₂₅(001)", "what_changes": "the site", "about": "These values are gathered from the members' own records, and the series may have further members that aren't given here. A pair of members is compared in the methods that have both. The methods disagree on it if two put it in opposite orders, each by more than any stated margin, and it's otherwise too close to tell if one is within that margin. Signs are counted likewise. A percentage is null where the mean size is within the margin. Agreement between methods doesn't show that they're right.", "quantities": [{"quantity": "the energy that passivation takes up, in eV, with atoms exchanged with their elements and the Fermi level at mid-gap in Si₀.₇₅Ge₀.₂₅", "methods_and_checks": ["Plane-wave PAW DFT, with waves that fade out about a cutoff of 510 eV and end at 561, the one k-point (¼, ¼, ¼) and 0.01 eV of Gaussian smearing. The meta-GGA r²SCAN and the screened hybrid HSE06 each relaxed all the atoms, at a fixed lattice. The learned potential PET-MAD proposed the forms. Each defect is in its lowest held charge, and a group such as OH is whole unless a note says otherwise. A layer's band edges are calculated apart, in the same functional on a k-mesh, and lined up by the potential at its inner atoms. They are the bulk material's, and lack a thin layer's confinement, though a monolayer's are those of the lone sheet. A crystal's have r²SCAN's shift from spin–orbit coupling, which nothing else has, and a glass's lie in the tails of its bands. Against 10 measured activation energies of H₂'s reaction with dangling bonds and of the H's loss, with zero-point terms, HSE06 was 0.35 eV off on average (16% of their size). That missed our marks, but beat predicting no change between like cases. The others' mean misses were: HISS 0.36 eV (17%), r²SCAN 0.39 eV (18%). At the Si and Ge of a channel, its barriers counted from H₂ in the gas were on average 0.33 eV too low (21%), and its energies to free an H atom 0.48 eV too high (18%). Some of the measured barriers count from H₂ dissolved in the oxide, which could move that first error by 0.1 eV (6%) either way. Those are all in Si, SiGe, SiC or SiO₂, and no other material's, passivant's or step's energy was checked. r²SCAN's anharmonic X–H stretches were on average 2.6% from 12 measured ones, some of them on free surfaces. That failed our check, as it did no better between like cases than predicting no change. Against 10 measured levels of dangling bonds at Si and SiC under SiO₂, HSE06 was 0.58 eV off on average (28% of the gap). That failed our check, as it did no better between like cases than predicting no change. On Si its +1/0 levels were on average 0.31 eV too low (28%), and its 0/−1 levels 0.13 eV too high (12%). On SiC those of a C adatom over a second-layer C, which may not be the measured centre, were 2.01 eV too high (62%). Against 46 measured levels of main-group defects in bulk crystals, placed in the middle of such stacks' channels, HSE06 gave a value for 43, and was 0.13 eV off on average (7% of the gap). That missed our marks, but beat predicting no change between like cases. Against 24 measured levels of transition metals placed likewise, HSE06 was 0.18 eV off on average (13% of the gap). That passed our check. Against 9 measured levels in insulators, which are less surely assigned, HSE06 gave a value for 7, and was 0.54 eV off on average (8% of the insulator's calculated gap), mostly too low. That missed our marks, but beat predicting no change between like cases. Against 36 measured valence offsets at insulators, HSE06 was 0.73 eV off on average (36% of their size), mostly too low. That missed our marks, but beat predicting no change between like cases. HSE06's isotropic hyperfine couplings were a median of 22% from 9 measured ones. That missed our marks, but beat predicting no change between like cases. On SiO₂ on strained Si₀.₇₅Ge₀.₂₅(001): The disorder of so small a cell leaves a built-in field of about 0.5 V/nm in the film, in HSE06, which shifts its levels with depth. The alloy's order has two planes of pure Si and two of half Ge in turn, which a trend with depth will follow. The three planes beside interface 2 have no Ge."], "members": [{"member": "a dangling bond on Si, backed by three O, at H113, 3.6 Å into the amorphous SiO₂ from interface 2, strained Si₀.₇₅Ge₀.₂₅(001) under SiO₂", "note": "Bare: In r²SCAN the search found a lower electronic state for charge −1, whose energy is given without a relaxation of its own. Bare: In charge 0 the atoms ended in different forms in HSE06 and r²SCAN, so part of their difference is one of structure.", "HSE06": 1.47, "HISS": 1.64, "r²SCAN": 1.5}, {"member": "a dangling bond on Si, backed by three Si, at H110, 0.8 Å into the Si₀.₇₅Ge₀.₂₅ from interface 2, strained Si₀.₇₅Ge₀.₂₅(001) under SiO₂", "HSE06": -1.05, "HISS": -1.14, "r²SCAN": -1.04}, {"member": "a dangling bond on Si, backed by two Si and one Ge (a centre of the Pb family), at H106, 0.9 Å into the Si₀.₇₅Ge₀.₂₅ from interface 1, strained Si₀.₇₅Ge₀.₂₅(001) under SiO₂", "HSE06": -0.94, "HISS": -1.0, "r²SCAN": -0.91}, {"member": "a dangling bond on Si, backed by two Si and one Ge (a model of the Pb1 centre), at H109, 1.0 Å into the Si₀.₇₅Ge₀.₂₅ from interface 1, strained Si₀.₇₅Ge₀.₂₅(001) under SiO₂", "HSE06": -0.74, "HISS": -0.81, "r²SCAN": -0.71}, {"member": "a dangling bond on Si, backed by two Si and one O, at H111, 0.8 Å into the Si₀.₇₅Ge₀.₂₅ from interface 2, strained Si₀.₇₅Ge₀.₂₅(001) under SiO₂", "HSE06": 0.34, "HISS": 0.4, "r²SCAN": 0.32}], "agreement": {"margin": 0.05, "all methods": {"on_each_member's_sign": {"agree": 5, "disagree": 0}, "on_each_pair's_order": {"agree": 10, "disagree": 0}}, "HISS against HSE06": {"on_each_member's_sign": {"agree": 5, "disagree": 0}, "on_each_pair's_order": {"agree": 10, "disagree": 0}, "mean_difference": 0.002, "mean_absolute_difference_as_percent_of_the_mean_size": 9.9, "mean_absolute_difference_in_changes_between_members_as_percent_of_their_mean_size": 10.3}, "r²SCAN against HSE06": {"on_each_member's_sign": {"agree": 5, "disagree": 0}, "on_each_pair's_order": {"agree": 10, "disagree": 0}, "mean_difference": 0.016, "mean_absolute_difference_as_percent_of_the_mean_size": 2.6, "mean_absolute_difference_in_changes_between_members_as_percent_of_their_mean_size": 1.9}}}]}